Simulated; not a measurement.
{"formula": "Na14Cd2O9", "space_group": "P-3", "property": "large polarons", "method": {"name": "r²SCAN, by Fröhlich's model and Feynman's solution of it, from the band masses, the Born charges and the vibrations at Γ", "program": "dft", "known_error": "In our tests on six simple semiconductors and halides, the electrons' coupling lay within 20% of the value that follows from measurements in five (listed by Devreese, arXiv:cond-mat/0004497) and was half of it in CuCl (whose measured phonon we took from memory), and holes, edges of d or f bands and compounds of Pb, Bi or Po weren't tested."}, "notes": ["Masses are in electron masses, at the polar phonons' energy from each band edge, and α is the Fröhlich coupling. The model leaves out short-range forces, which can trap a carrier whatever its α.", "The remaining notes are on the crystal's structure and ground state.", "The gap of an oxide of Zn, Cd, In or tetravalent Sn in r²SCAN is often half the real one."], "caution": "Some of these results are doubtful; see the notes after them.", "values": {"electron_frohlich_coupling": 1.8, "electron_polaron_binding_meV": 93, "electron_polaron_mass_m_e": 0.49, "hole_frohlich_coupling": 10.3, "hole_polaron_binding_meV": null, "hole_polaron_mass_m_e": null, "mean_longitudinal_polar_phonon_meV": 50}, "structure": {"cell": {"a": 6.728, "c": 9.374}, "sites": [["Na", "2c", 0, 0, 0.2539], ["Na", "6g", 0.0411, 0.3583, 0.0922], ["Na", "6g", 0.0609, 0.6867, 0.4094], ["Cd", "2d", "1/3", "2/3", 0.7403], ["O", "1a", 0, 0, 0], ["O", "2d", "1/3", "2/3", 0.9753], ["O", "6g", 0.0388, 0.6947, 0.6598]], "relaxed_in": "r²SCAN", "starting_structure": "a calculated one from the Materials Project"}, "ground_state": {"method": "r²SCAN", "program": "dft", "energy_above_hull_meV_per_atom": 2, "magnetic_order": "none"}, "notes_on_the_results": {"notes": ["ε∞ is 3.13 and ε₀ is 7.29, and 1/ε∞ − 1/ε₀, as a mean over directions, is 0.183. The longitudinal polar modes that screen most lie between 40 and 61 meV.", "Electrons, at Γ: the conductivity mass is 0.35, and α uses ⟨√m⟩² = 0.35. Summed over the polar modes, α is 1.80, and with a mean phonon of 50 meV the length √(ħ/2mω) is 14.7 Å. The polaron is bound by 92.9 meV, and its mass is 0.49.", "Holes, at Γ: the conductivity mass is 17, and α uses ⟨√m⟩² = 12, over 3 bands. Summed over the polar modes, α is 10.34, and with a mean phonon of 51 meV the length √(ħ/2mω) is 2.5 Å. The polaron is bound by 720 meV, and its mass is 3000. The bands' mixing, which is left out, would make the polaron heavier. By direction and band, the masses run from about 0.66 to 43 or more, so one mass stands for them only roughly. The polaron's binding and mass count as no value, since so strongly coupled a carrier may well trap itself and hop, which a large polaron's model doesn't describe."]}, "run_times": {"this_property": ["r²SCAN DFPT Γ-point phonons, permittivity and Born charges with their ground state (25 atoms, 48 k-points, further k-points of its own for the field's response): 73 s on 16 vCPUs (AMD EPYC).", "r²SCAN single point with band energies (25 atoms, 24 k-points, bands at 77 k-points): 14 s on 16 vCPUs (Intel Xeon).", "Together these used 23 vCPU-minutes."]}}